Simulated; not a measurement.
{"formula": "V5In", "space_group": "Cmmm", "property": "Bader charges", "method": {"name": "r²SCAN, with Bader's analysis of the density", "program": "our DFT code", "known_error": "In our tests on over 100 crystals, our DFT code's and VASP's mean charges of an element differed by 0.01 e in the median, and by about 0.3 e at most, in perchlorates, where our DFT code's match a calculation with all the electrons."}, "notes": ["Sites are numbered by element in the order of the structure's list, and are given only where an element's atoms differ by 0.05 e or more.", "A Bader charge is not an oxidation state: in a salt it's usually smaller, and in an alloy it also counts how the atoms share the space.", "Our own script averages the atoms' charges, and gives any maximum of the density on a bond between two like atoms of a non-metal or metalloid to those atoms.", "Electrons between the atoms, as in an electride, count as an atom's unless the density has a maximum there.", "The remaining notes are on the crystal's structure and ground state.", "r²SCAN can give a metal moments that are too large, or that the real one lacks, and can choose the wrong order.", "r²SCAN's large moments on V made several metals' volumes over 5% too large in our tests."], "values": {"mean_charges_e": {"V": 0.16, "In": -0.81}, "charges_of_unlike_sites_e": {"V1": 0.3, "V2": 0.14, "V3": 0.12}, "mean_basin_volumes_Å3": {"V": 13.8, "In": 20.6}}, "structure": {"cell": {"a": 4.463, "b": 12.79, "c": 3.134}, "sites": [["V", "2a", 0, 0, 0], ["V", "4i", 0, 0.3163, 0], ["V", "4j", 0, 0.1645, 0.5], ["In", "2c", 0.5, 0, 0.5]], "relaxed_in": "r²SCAN", "starting_structure": "a calculated one from the Alexandria database"}, "ground_state": {"method": "r²SCAN", "program": "our DFT code", "energy_above_hull_meV_per_atom": 17, "magnetic_order": "antiferromagnetic"}, "run_times": {"this_property": ["Our DFT code, r²SCAN single point with Bader charges (12 atoms, 480 k-points, spin-polarised): 30 s on 16 vCPUs (AMD EPYC)."]}}